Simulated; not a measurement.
{"formula": "C12H12O2S", "space_group": "P1", "property": "orbital make-up of the electronic states", "method": {"name": "r²SCAN+rVV10, with Löwdin's projections of the states", "program": "our DFT code", "known_error": "In our tests on 61 crystals, our DFT code and VASP agreed within 0.05 eV on a centre and 1 point on a share nine times in ten, but another choice of orbitals often changes a share by 10 to 60% of itself, and typically moves a centre by 0.1 eV, or by 0.3 for an early metal's d and 0.7 for a metal's p."}, "notes": ["Our DFT code projects the states on free atoms' orbitals, made orthogonal by Löwdin's method, and our own script averages over energy, so counts and shares are approximate.", "A shell's centre is the mean energy of the middle 80% of its filled states, over all its element's atoms, and its marks are the means around their 10% and 90% points. Its count includes its share of the bonds, so a formally empty shell has one too.", "What a shell has below the lowest energy that is counted, as in the 2s bands of N, O and F, is left out, so its count can be short.", "Energies are from the valence-band top, and states are counted down to −12 eV. A shell may have gaps between its marks, so its centre is a mean and needn't be a level. Weight in a distant band can pull a mark far out, and the centre too.", "The shares of the highest filled and the lowest empty state are means over any states that are degenerate with them. Those within 0.3 eV can differ, since a flatter band nearby can outweigh that state.", "The rest of the states lies in shells that aren't named, such as most elements' outer s, or in no orbital, as between the atoms.", "The remaining notes are on the crystal's structure and ground state.", "In a crystal of molecules, the gap in r²SCAN+rVV10 was typically 35 to 45% narrower than by G₀W₀ in our tests."], "structure": {"cell": {"a": 6.606, "b": 7.432, "c": 11.516, "alpha": 73.72, "beta": 79.9, "gamma": 74.74}, "sites": [["C", "1a", 0, 0, 0], ["C", "1a", -0.0188, 0.7183, 0.5223], ["C", "1a", 0.0613, 0.836, 0.4022], ["C", "1a", 0.1232, 0.6146, -0.0114], ["C", "1a", 0.1186, 0.6167, 0.6176], ["C", "1a", 0.2175, 0.7159, 0.326], ["C", "1a", 0.2346, 0.5192, 0.3479], ["C", "1a", 0.3325, 0.033, 0.7088], ["C", "1a", 0.3506, 0.8033, 0.2298], ["C", "1a", 0.3874, 0.4076, 0.2817], ["C", "1a", 0.4351, 0.0916, 0.1022], ["C", "1a", 0.4548, 0.1533, 0.6127], ["C", "1a", 0.5064, 0.6922, 0.1639], ["C", "1a", 0.5254, 0.494, 0.1915], ["C", "1a", 0.6591, 0.1288, 0.6249], ["C", "1a", 0.652, 0.8203, 0.4352], ["C", "1a", 0.7423, 0.2581, 0.8296], ["C", "1a", 0.7409, 0.9851, 0.7364], ["C", "1a", 0.7777, 0.709, 0.5371], ["C", "1a", 0.8105, 0.324, 0.9148], ["C", "1a", 0.8044, 0.0655, 0.8269], ["C", "1a", 0.7984, 0.2296, 0.5321], ["C", "1a", 0.9389, 0.1944, 0.9993], ["C", "1a", 0.9335, 0.9363, 0.9138], ["H", "1a", 0.0458, 0.5927, 0.0822], ["H", "1a", 0.0416, 0.5315, 0.7007], ["H", "1a", 0.0958, 0.9004, 0.0682], ["H", "1a", 0.1318, 0.9453, 0.4156], ["H", "1a", 0.1597, 0.4818, 0.9592], ["H", "1a", 0.1277, 0.4503, 0.4185], ["H", "1a", 0.2684, 0.6613, 0.9844], ["H", "1a", 0.2124, 0.121, 0.7612], ["H", "1a", 0.2491, 0.9577, 0.6707], ["H", "1a", 0.3769, 0.2447, 0.0954], ["H", "1a", 0.3984, 0.2541, 0.3017], ["H", "1a", 0.3796, 0.2549, 0.5362], ["H", "1a", 0.4112, 0.0567, 0.0202], ["H", "1a", 0.5054, 0.9121, 0.466], ["H", "1a", 0.6029, 0.0509, 0.1139], ["H", "1a", 0.6109, 0.7589, 0.0909], ["H", "1a", 0.6473, 0.4078, 0.1408], ["H", "1a", 0.6058, 0.7242, 0.3929], ["H", "1a", 0.6386, 0.3579, 0.7646], ["H", "1a", 0.7036, 0.6262, 0.6189], ["H", "1a", 0.7211, 0.3354, 0.4549], ["H", "1a", 0.7619, 0.4753, 0.9147], ["H", "1a", 0.8761, 0.8776, 0.7105], ["H", "1a", 0.9898, 0.2413, 0.0682], ["O", "1a", 0.3032, 0.6229, 0.6109], ["O", "1a", 0.3157, 0.9979, 0.2069], ["O", "1a", 0.9856, 0.7502, 0.9059], ["O", "1a", 0.988, 0.2011, 0.5371], ["S", "1a", 0.5253, 0.8585, 0.8038], ["S", "1a", 0.8185, 0.968, 0.3289]], "relaxed_in": "r²SCAN+rVV10", "starting_structure": "a measured one from the Crystallography Open Database"}, "values": {"filled_shells": {"C 2p": {"electrons_per_atom": 2.8, "centre_eV": -5.22, "lower_mark_eV": -9.4, "upper_mark_eV": -1.4}, "H 1s": {"electrons_per_atom": 0.7, "centre_eV": -5.83, "lower_mark_eV": -9.7, "upper_mark_eV": -2.5}, "O 2p": {"electrons_per_atom": 4.4, "centre_eV": -4.25, "lower_mark_eV": -7.7, "upper_mark_eV": -0.8}, "S 3p": {"electrons_per_atom": 4.0, "centre_eV": -2.1, "lower_mark_eV": -5.9, "upper_mark_eV": -0.1}}, "shares_within_0.3_eV_of_the_valence_band_top_percent": {"S 3p": 58, "C 2p": 27, "O 2p": 8, "H 1s": 5, "the rest": 2}, "shares_within_0.3_eV_of_the_conduction_band_bottom_percent": {"C 2p": 69, "O 2p": 22, "H 1s": 4, "S 3p": 1, "the rest": 4}, "shares_of_the_highest_filled_state_percent": {"S 3p": 43, "C 2p": 39, "O 2p": 13, "H 1s": 4, "the rest": 1}, "shares_of_the_lowest_empty_state_percent": {"C 2p": 69, "O 2p": 22, "H 1s": 4, "S 3p": 2, "the rest": 4}}, "ground_state": {"method": "r²SCAN+rVV10", "program": "our DFT code", "energy_above_hull_meV_per_atom": 217, "magnetic_order": "none"}, "notes_on_the_results": {"notes": ["The remaining notes are on the crystal's structure and ground state.", "Its volume ends 9% smaller than in the measured structure from which it began. The calculation leaves out thermal and zero-point expansion."]}, "run_times": {"this_property": ["Our DFT code, r²SCAN+rVV10 single point with density of states (54 atoms, 48 k-points, 360-point k-mesh for the density of states): 2.5 min on 16 vCPUs (AMD EPYC)."]}}